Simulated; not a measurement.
{"formula": "KTl2Co2F7", "space_group": "C2", "property": "effective masses", "method": {"name": "r²SCAN+U without spin–orbit coupling or phonons, as the bare bands' conductivity masses, averaged over each edge's carriers at 300 K", "program": "The DFT code and BoltzTraP2 26.3.1"}, "notes": ["A carrier's mass is the harmonic mean over directions.", "The distance to the next band is the least at one k-point, among the states within 0.1 eV of the edge.", "The masses are averaged over magnetic domains.", "Spin–orbit coupling on its heavy atoms can change the masses markedly.", "The moments are held in their order, which a real crystal may have lost at 300 K. Another order, even of nearly the same energy, can halve or double a heavy mass.", "Values are capped at 50 mₑ. A heavier mass is only rough, and the interpolation's noise can make it far too light.", "These masses can depend strongly on the U, and with the same U two codes differed by a quarter in one of our tests. Real carriers in such a crystal may hop as small polarons, which are left out.", "The remaining notes are on the crystal's structure and ground state.", "The crystal's structure is within 0.1 Å of space group C2/m.", "In our tests on five chlorides and bromides, the gap in r²SCAN with a U was up to 1.5 eV too narrow. We have tested no fluoride, whose gap may be several eV too narrow.", "With spin–orbit coupling a gap in r²SCAN+U is usually too narrow, so it needn't be nearer the real one than the gap without.", "r²SCAN+U can choose the wrong magnetic order, or give one to a crystal that really has none.", "With a U, an order of the d orbitals can distort a crystal far more than it really does."], "caution": "Some of these results are doubtful; see the notes after them.", "structure": {"cell": {"a": 22.125, "b": 4.093, "c": 4.092, "beta": 97.4}, "sites": [["K", "2a", 0, 0, 0], ["Tl", "4c", 0.1865, 0.0084, 0.1602], ["Co", "4c", 0.0926, 0.5047, 0.5642], ["F", "2b", 0, 0.5072, 0.5], ["F", "4c", 0.091, 0.0037, 0.5572], ["F", "4c", 0.0908, 0.5021, 0.0609], ["F", "4c", 0.1845, 0.4977, 0.6082]], "relaxed_in": "r²SCAN+U (U = 2.3 eV on Co)", "starting_structure": "a calculated one from the Alexandria database"}, "values": {"electron_mass_mₑ": 1.1, "electron_masses_by_direction_mₑ": {"along c": 0.7, "along b": 0.79, "normal to the bc plane": 42}, "electron_density_of_states_mass_mₑ": 2.3, "effective_density_of_conduction_states_at_300_K_per_cm3": 8.9e+19, "distance_to_the_next_conduction_band_of_its_spin_eV": 0.01, "hole_mass_mₑ": 34, "hole_masses_by_direction_mₑ": {"along b": 23, "along c": 25, "normal to the bc plane": "over 50"}, "hole_density_of_states_mass_mₑ": 19, "effective_density_of_valence_states_at_300_K_per_cm3": 2.1e+21, "distance_to_the_next_valence_band_of_its_spin_eV": 0.0}, "ground_state": {"method": "r²SCAN+U", "program": "dft", "energy_above_hull_meV_per_atom": 0, "magnetic_order": "antiferromagnetic"}, "notes_on_the_results": {"notes": ["Holes: 22.8 mₑ along b, 24.7 along c and 210 normal to the bc plane, with a harmonic mean of 33.7. Their density-of-states mass, with all bands and valleys, is 19.0 mₑ. At the edge's own wavevector, the next band of its spin lies 0.03 eV lower. Among the states within 0.1 eV of the edge, that vertical distance falls to zero.", "The magnetic cell is twice as large as the crystal's primitive cell. That folds the bands, so the next band can be the same one, brought from another wavevector.", "The remaining notes are on the crystal's structure and ground state.", "The crystal's relaxation began in space group I4/mmm with 12 atoms in the primitive cell, and didn't keep that symmetry."], "on_the_method": {"known_error": "We have no test on magnets or on bands as narrow as its holes', whose masses depend strongly on the functional and the U, and whose real carriers often hop as small polarons."}}, "run_times": {"this_property": ["r²SCAN+U single point with band energies, 5 runs (24 atoms, 120 k-points, spin-polarised): from 40 s (bands at 74 k-points) to 3.6 min (bands at 320 k-points) on 16 vCPUs, summing to 9.0 min.", "BoltzTraP2, band interpolation and Boltzmann transport (24 atoms, 20 bands, 592 irreducible k-points): 9 s on 4 vCPUs (Intel Xeon).", "Together these used 2.4 vCPU-hours."]}}